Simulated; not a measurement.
{"formula": "Pd5Pt2Au2", "space_group": "P-1", "property": "Mössbauer parameters", "of": {"nucleus": "197Au"}, "method": {"name": "r²SCAN", "program": "dft", "known_error": "Those of linear gold(I) were 11 to 38% too small, and those of square-planar gold(III) up to 1.9 mm/s off, most of all where the measured one is near zero. These runs use the DFT code's usual PAW data, as the ground state did."}, "notes": ["The hyperfine field rests on the calculated magnetic order, leaves out its orbital and dipolar parts, which can be as large, and isn't given as a value. It has hardly been tested at this nucleus, and may be several times off.", "Spin–orbit coupling is left out, which can move the gradients at and beside Pt and Au. In our tests it moved some heavy elements' by next to nothing, and Bi's in Bi₂Se₃ by over half.", "The gradients are those of the magnetic state, whose order, uneven filling of the orbitals or slight distortion can give a site a gradient or an asymmetry that the structure's symmetry forbids.", "Where the asymmetry is near 1, the signs and Vzz's axis say little."], "caution": "The crystal's structure or ground state is in some doubt; see the notes after the results.", "values": {"sites": {"Au": {"isomer_shift_mm_per_s": null, "quadrupole_splitting_mm_per_s": 0.11, "Vzz_1e21_V_per_m2": 0.91, "asymmetry": 0.96, "Vzz_axis": "at 15° to its shortest bond (to Pd)", "contact_hyperfine_field_T": null}}}, "structure": {"cell": {"a": 4.838, "b": 4.86, "c": 6.276, "alpha": 75.07, "beta": 82.83, "gamma": 80.43}, "sites": [["Pd", "1a", 0, 0, 0], ["Pd", "2i", 0.1115, 0.5504, 0.7745], ["Pd", "2i", 0.2199, 0.1117, 0.5558], ["Pt", "2i", 0.33, 0.6661, 0.3404], ["Au", "2i", 0.443, 0.2228, 0.1133]], "relaxed_in": "r²SCAN", "starting_structure": "a calculated one from the Alexandria database"}, "ground_state": {"method": "r²SCAN", "program": "dft", "energy_above_hull_meV_per_atom": 51, "magnetic_order": "ferromagnetic", "kind_of_order_is_decided_in_this_method": false}, "notes_on_the_results": {"notes": ["The parameters are for atoms at rest. Velocities are for the γ ray of 77.3 keV. The splitting has the sign of eQVzz, for the ground level's tabulated quadrupole moment Q of +547 mb (Stone, IAEA, INDC(NDS)-0833, 2021).", "At Au the isomer shift comes out as +0.43 mm/s.", "At Au the calculation gives a contact hyperfine field of −20.9 T, counted as positive along the crystal's net spin moment.", "By Löwdin's projections in the DFT code, Au's d orbitals hold 9.70 electrons, and dxy + dx²−y² − (dxz + dyz)/2 − dz² is −0.01, with z along the axis of Vzz. These counts move charge from anions to cations, so they compare only between sites with like neighbours, and to about 0.03 electron. A positive imbalance makes Vzz more positive, but uneven p orbitals, which aren't counted, often outweigh it.", "The isomer shift is against a source in Pt, from the density at the nucleus by a straight line that is fitted to the measured shifts of 12 sites. It misses those by nearly a fifth of their range, so the shift isn't given as a value.", "The remaining notes are on the crystal's structure and ground state.", "The magnetic order is undecided, since the lowest states are too close to rank with confidence. DFT often gives a metal weak moments that the real one lacks, so this one's may not be real.", "The moments vanish in a run with spin–orbit coupling, so the magnetic order that is given may exist only without it."]}, "run_times": {"this_property": ["r²SCAN single point with electric field gradients (9 atoms, 3,060 k-points, spin-polarised): 4.4 min on 60 vCPUs (Intel Xeon).", "r²SCAN single point with electric field gradients on a coarser k-mesh as a check (9 atoms, 1,430 k-points, spin-polarised): 3.7 min on 16 vCPUs (Intel Xeon).", "r²SCAN single point (9 atoms, 640 k-points, spin-polarised): 88 s on 16 vCPUs (AMD EPYC).", "Together these used 5.8 vCPU-hours."]}}